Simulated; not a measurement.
{"formula": "Li4MnNb2WO12", "space_group": "P1", "property": "altermagnetism and spin splitting", "method": {"name": "r²SCAN+U (U = 1.7 eV on Mn and 3 eV on W)", "program": "dft", "known_error": "Its classing of a given order agreed with a second analysis for all 137 antiferromagnets in our tests, so it is as sure as the calculated order and structure."}, "notes": ["The values leave out spin–orbit coupling.", "The remaining notes are on the crystal's structure and ground state.", "In our tests on oxides, the gap in r²SCAN with a U missed measured ones by 0.5 eV on average, and was about as often too wide as too narrow.", "r²SCAN+U can choose the wrong magnetic order, or give one to a crystal that really has none."], "caution": "The crystal's structure or ground state is in some doubt; see the notes after the results.", "values": {"is_altermagnet": false, "largest_spin_moment_within_a_sphere_μB": 2.6}, "structure": {"cell": {"a": 5.058, "b": 5.403, "c": 7.388, "alpha": 95.08, "beta": 90.04, "gamma": 90.44}, "sites": [["Li", "1a", 0, 0, 0], ["Li", "1a", 0.0057, 0.9917, 0.4639], ["Li", "1a", 0.4979, 0.5412, -0.0106], ["Li", "1a", 0.5077, 0.6668, 0.3862], ["Mn", "1a", 0.0022, 0.598, 0.1856], ["Nb", "1a", -0.0005, 0.5566, 0.6846], ["Nb", "1a", 0.5112, 0.1131, 0.2063], ["W", "1a", 0.5069, 0.0752, 0.7044], ["O", "1a", 0.1166, 0.6081, 0.9345], ["O", "1a", 0.1998, 0.8983, 0.2422], ["O", "1a", 0.1881, 0.2691, 0.6188], ["O", "1a", 0.31, 0.416, 0.2355], ["O", "1a", 0.3173, 0.7936, 0.6205], ["O", "1a", 0.37, 0.099, 0.9322], ["O", "1a", 0.6306, 0.0969, 0.4495], ["O", "1a", 0.6705, 0.4084, 0.7497], ["O", "1a", 0.7064, 0.7954, 0.1307], ["O", "1a", 0.8098, 0.2999, 0.123], ["O", "1a", 0.8118, 0.919, 0.7509], ["O", "1a", 0.8891, 0.6153, 0.4342]], "relaxed_in": "r²SCAN+U (U = 1.7 eV on Mn and 3 eV on W)", "starting_structure": "a calculated one from the Materials Project"}, "ground_state": {"method": "r²SCAN+U", "program": "dft", "energy_above_hull_meV_per_atom": 43, "magnetic_order": "antiferromagnetic"}, "notes_on_the_results": {"notes": ["In the calculated order, spins are opposed in all of the Mn–Mn pairs at 5.06 Å and in all at 5.40 Å. The real crystal's pattern can be another.", "It isn't an altermagnet, since a translation takes one spin's atoms to the other's, which makes the two spins' bands the same at every k-point. None of the orders that were searched is one.", "The remaining notes are on the crystal's structure and ground state.", "The crystal's relaxation moved far from the starting structure."]}}